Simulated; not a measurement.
{"material": "amorphous SiO₂/largely crystalline HfO₂ with an oxide layer of 75% Sr and 25% In", "family": "dipole layers between amorphous silica and largely crystalline hafnia", "design": {"dopant": "Sr", "codopant": "In", "share": 25}, "added_cations_1e14_per_cm2": {"In": 1.81, "Sr": 5.44}, "method": "Learned potentials made this structure. NEP89 quenched the two films, and PET-MAD relaxed them, and then, with every mass set to 25 u, melted the middle of the stack at 5000 K, held it at 3200 K for 4.5 ps, cooled it to 1400 K in 9 ps and then to 100 K, and relaxed it. r²SCAN at 500 eV (PAW, Γ point, dipole correction) then relaxed it for up to 12 steps, towards 0.12 eV/Å. Atoms tagged 0 stayed where the potentials put them, and those tagged 2 moved as one body. The undoped stacks' and crystalline oxides' values were calculated beforehand in the DFT code, with the same PAW files. A threshold shift is the vacuum step of a blank, which is the same stack with a layer of HfO₂, less this stack's.", "check_against_measurements": "This method missed its check: for six elements, differences between mean shifts were 0.32 V off, where 0.25 was allowed and predicting no change gives 0.44. That supports a large change's direction, and not its size. The other quantities are unchecked. No measured shift was compared for In. Measured with Sr alone, in other stacks: the most negative of five caps of unknown dose (Kirsch et al., Applied Physics Letters, 2008), whose shifts were 0.25 to 0.6 V in size (Sivasubramani et al., VLSI Symposium 2007).", "limits": "There is no silicon channel, gate metal or fixed charge, and the layer was put at the interface by hand. The potentials have no explicit long-range electrostatics. PET-MAD's energies favour large dipoles more than r²SCAN's do, so it probably exaggerates differences between layers. The slab's free faces can set its gap. The melt's height is fixed by an assumed volume for each oxide, which the added thickness mostly repeats.", "note": "This is one small glass. Its step scatters from glass to glass by 0.6 to 1.2 V, depending on the layer, so only the mean of many is a prediction. A state's shares are as the DFT code divides it among the atoms, and another division would give other shares.", "zero_of_the_shifts": "The blank only adds HfO₂ to HfO₂, which should shift nothing, yet its vacuum step lies 0.26 ± 0.05 V from that of the stack with no layer, for an unknown cause. So the zero of these shifts is unsure by about that much, and those from the blank were mostly more negative than the measured ones.", "threshold_shift_of_all_cells_V": {"mean": -1.067, "standard_error": 0.08, "cells": 127, "mean_from_the_stack_with_no_layer": -0.805}, "r2SCAN": {"vacuum_step_hafnia_less_silica_eV": 0.069, "slab_gap_eV": 2.924, "highest_filled_state_shares": {"O": 0.92, "Si": 0.0, "Hf": 0.03, "In": 0.01, "Sr": 0.05}, "lowest_empty_state_shares": {"O": 0.56, "Si": 0.07, "Hf": 0.01, "In": 0.31, "Sr": 0.04}, "threshold_shift_V": -1.037, "largest_force_left_eV_per_angstrom": 0.093, "dopants": {"In": {"effective_coordination_number": 4.05, "oxygen_bond_angstrom": 2.096, "share_of_its_oxygens_on_Si": 0.75, "share_of_its_oxygens_on_Hf": 0.0}, "Sr": {"effective_coordination_number": 5.15, "oxygen_bond_angstrom": 2.53, "share_of_its_oxygens_on_Si": 0.43, "share_of_its_oxygens_on_Hf": 0.52}}, "Si_O_Si_bridges": 43, "oxygens_on_one_Si": 10, "O_O_bonds": 0}, "structure_from_the_learned_potentials": {"cell_angstrom": [10.5, 10.5, 29.0], "elements": "O O O Si O O Si O O Si Si Si O O Si Si O Si O Si O Si Si Si O O Si O Si O O O Si Si O O Si O O Si O O Si O O O O O O O O O O Si O Si Si O O Si O O O O O O O O Si O O O O Hf Hf O O O O O O O O Hf Hf O O Hf O O O Hf O O O O Hf Hf O O O O Hf O Hf O O O Hf O Hf Hf O O O O O Hf Hf Hf O O O Hf Hf O O Hf O Hf O O O Hf O Hf O O O O Hf O Hf O In Sr O O Sr Sr O Sr In O O Sr O O O Sr O", "tags": "01101111001111000100001000001101110101111011110100001100111001111000101021211221222121121211111111222211122221221211122112212211122222112112221111111111111111111", "positions_angstrom": [[9.99, 1.163, 5.246], [6.9, 1.135, 10.676], [8.862, 7.123, 11.543], [6.334, 0.602, 7.036], [9.919, 8.019, 9.226], [8.784, 6.276, 13.93], [0.21, 3.293, 15.566], [1.894, 0.151, 11.805], [8.33, 4.993, 7.738], [7.31, 4.896, 9.002], [0.12, 1.603, 9.119], [4.442, 8.391, 9.822], [7.912, 9.126, 10.319], [0.068, 2.762, 10.31], [10.016, 8.405, 7.626], [2.273, 7.023, 6.856], [2.165, 5.665, 5.958], [8.515, 5.75, 12.446], [5.89, 4.426, 8.322], [10.462, 2.546, 6.035], [2.137, 4.033, 8.027], [7.879, 7.685, 5.812], [3.424, 5.967, 11.455], [8.198, 4.75, 6.122], [9.816, 9.944, 7.126], [5.176, 10.099, 6.484], [4.969, 8.501, 6.706], [7.59, 0.715, 6.017], [5.746, 4.306, 12.742], [7.06, 5.131, 12.156], [8.616, 7.689, 7.25], [4.433, 5.251, 12.483], [9.838, 4.214, 10.355], [8.504, 7.65, 10.021], [2.608, 6.528, 8.381], [8.258, 3.969, 9.947], [9.007, 10.452, 5.8], [2.262, 6.74, 12.244], [2.719, 4.864, 10.471], [7.799, 0.152, 9.776], [4.084, 1.158, 10.547], [3.49, 7.952, 6.261], [5.444, 9.275, 12.582], [7.441, 6.475, 9.55], [9.32, 0.712, 9.555], [5.523, 2.97, 11.827], [8.546, 9.016, 5.049], [9.688, 4.684, 11.92], [6.987, 0.029, 8.401], [0.841, 7.789, 6.905], [8.214, 6.169, 5.279], [1.482, 3.083, 5.674], [5.382, 9.116, 10.932], [5.468, 1.413, 11.432], [6.249, 7.796, 5.968], [5.566, 3.624, 6.923], [1.921, 5.2, 9.119], [6.652, 8.49, 13.294], [1.578, 0.91, 9.321], [2.477, 4.132, 6.442], [10.492, 2.224, 7.618], [5.91, 4.033, 14.278], [5.493, 0.43, 12.738], [3.07, 9.305, 9.824], [4.068, 8.764, 13.307], [5.664, 2.043, 7.236], [4.088, 3.887, 6.295], [4.992, 8.235, 8.294], [2.683, 0.307, 10.388], [6.736, 4.058, 5.875], [0.303, 5.228, 9.507], [9.41, 3.754, 5.692], [3.591, 0.4, 21.937], [9.035, 0.397, 19.754], [2.179, 5.657, 22.422], [10.137, 2.35, 19.56], [2.673, 9.151, 20.29], [8.8, 2.158, 23.902], [8.802, 9.154, 23.903], [2.389, 5.675, 20.276], [1.064, 0.408, 22.137], [6.315, 3.909, 22.137], [0.742, 9.158, 23.949], [6.288, 5.747, 18.587], [10.095, 0.407, 23.529], [7.62, 3.962, 18.312], [2.513, 0.336, 18.289], [2.18, 9.157, 22.423], [4.85, 2.231, 20.028], [8.8, 5.659, 23.904], [2.209, 3.903, 18.289], [8.911, 3.942, 19.846], [1.019, 2.234, 16.481], [5.037, 3.968, 18.33], [7.725, 5.685, 20.326], [7.804, 0.539, 18.166], [3.68, 7.254, 19.867], [6.316, 2.167, 18.518], [8.843, 7.402, 21.945], [3.55, 9.155, 23.895], [8.843, 0.403, 21.946], [0.741, 2.158, 23.95], [1.178, 9.091, 18.716], [5.266, 7.731, 18.71], [1.314, 5.768, 17.748], [6.316, 0.41, 22.137], [3.59, 3.904, 21.939], [1.062, 3.907, 22.134], [4.843, 7.407, 23.524], [10.173, 5.429, 19.389], [7.431, 9.158, 22.43], [2.178, 2.158, 22.422], [7.754, 9.226, 20.187], [5.989, 2.158, 23.95], [7.792, 7.296, 18.279], [0.002, 0.208, 18.288], [7.697, 2.107, 20.301], [4.843, 0.406, 23.523], [10.095, 3.907, 23.528], [1.232, 1.935, 18.401], [2.357, 2.125, 20.257], [1.065, 7.406, 22.136], [6.316, 7.409, 22.139], [3.658, 3.952, 19.802], [4.843, 3.907, 23.523], [5.99, 5.657, 23.951], [0.401, 8.322, 13.723], [6.695, 9.152, 18.262], [2.446, 5.879, 16.147], [7.43, 2.158, 22.429], [3.548, 2.155, 23.893], [3.55, 5.658, 23.894], [0.743, 5.656, 23.949], [10.095, 7.406, 23.528], [5.345, 0.086, 18.811], [9.189, 7.266, 19.682], [3.592, 7.403, 21.938], [4.902, 5.634, 20.107], [10.315, 9.016, 20.158], [8.84, 3.906, 21.946], [7.43, 5.658, 22.431], [5.99, 9.16, 23.95], [3.756, 0.535, 19.865], [2.502, 7.483, 18.279], [2.065, 8.777, 12.704], [0.924, 5.963, 14.252], [8.896, 0.086, 13.491], [5.914, 5.811, 16.649], [7.547, 0.786, 15.439], [10.418, 1.762, 12.928], [6.029, 2.207, 16.612], [7.813, 4.564, 15.793], [8.836, 8.601, 13.38], [10.463, 4.719, 16.406], [4.246, 6.932, 10.456], [4.194, 3.926, 16.078], [6.558, 9.215, 16.336], [0.044, 7.54, 18.025], [1.071, 3.536, 14.214], [5.065, 7.64, 15.453], [9.263, 2.688, 15.105]]}, "structure_after_r2SCAN": {"cell_angstrom": [10.5, 10.5, 29.0], "elements": "O O O Si O O Si O O Si Si Si O O Si Si O Si O Si O Si Si Si O O Si O Si O O O Si Si O O Si O O Si O O Si O O O O O O O O O O Si O Si Si O O Si O O O O O O O O Si O O O O Hf Hf O O O O O O O O Hf Hf O O Hf O O O Hf O O O O Hf Hf O O O O Hf O Hf O O O Hf O Hf Hf O O O O O Hf Hf Hf O O O Hf Hf O O Hf O Hf O O O Hf O Hf O O O O Hf O Hf O In Sr O O Sr Sr O Sr In O O Sr O O O Sr O", "tags": "01101111001111000100001000001101110101111011110100001100111001111000101021211221222121121211111111222211122221221211122112212211122222112112221111111111111111111", "positions_angstrom": [[9.99, 1.163, 5.246], [6.906, 1.106, 10.678], [8.912, 7.11, 11.507], [6.334, 0.602, 7.036], [9.931, 8.02, 9.216], [8.853, 6.266, 13.891], [0.399, 3.298, 15.496], [1.95, 0.116, 11.799], [8.33, 4.993, 7.738], [7.31, 4.896, 9.002], [0.127, 1.586, 9.115], [4.457, 8.373, 9.833], [7.904, 9.107, 10.283], [0.084, 2.752, 10.289], [10.016, 8.405, 7.626], [2.273, 7.023, 6.856], [2.165, 5.665, 5.958], [8.552, 5.755, 12.412], [5.89, 4.426, 8.322], [10.462, 2.546, 6.035], [2.137, 4.033, 8.027], [7.879, 7.685, 5.812], [3.477, 5.967, 11.438], [8.198, 4.75, 6.122], [9.816, 9.944, 7.126], [5.176, 10.099, 6.484], [4.969, 8.501, 6.706], [7.59, 0.715, 6.017], [5.796, 4.283, 12.679], [7.096, 5.138, 12.102], [8.616, 7.689, 7.25], [4.474, 5.222, 12.455], [9.843, 4.198, 10.338], [8.514, 7.642, 10.012], [2.608, 6.528, 8.381], [8.266, 3.951, 9.92], [9.007, 10.452, 5.8], [2.348, 6.799, 12.207], [2.715, 4.872, 10.476], [7.805, 0.137, 9.774], [4.092, 1.14, 10.502], [3.49, 7.952, 6.261], [5.485, 9.279, 12.635], [7.443, 6.473, 9.533], [9.322, 0.702, 9.535], [5.537, 2.977, 11.728], [8.546, 9.016, 5.049], [9.708, 4.671, 11.893], [6.987, 0.029, 8.401], [0.841, 7.789, 6.905], [8.214, 6.169, 5.279], [1.482, 3.083, 5.674], [5.341, 9.105, 10.975], [5.465, 1.402, 11.406], [6.249, 7.796, 5.968], [5.566, 3.624, 6.923], [1.922, 5.202, 9.123], [6.781, 8.553, 13.202], [1.575, 0.877, 9.316], [2.477, 4.132, 6.442], [10.492, 2.224, 7.618], [6.028, 3.93, 14.187], [5.466, 0.45, 12.728], [3.079, 9.275, 9.785], [4.146, 8.774, 13.438], [5.664, 2.043, 7.236], [4.088, 3.887, 6.295], [4.992, 8.235, 8.294], [2.701, 0.268, 10.369], [6.736, 4.058, 5.875], [0.298, 5.217, 9.481], [9.41, 3.754, 5.692], [3.892, 0.445, 21.82], [9.313, 0.443, 19.632], [2.48, 5.701, 22.305], [10.41, 2.403, 19.414], [2.944, 9.19, 20.164], [9.1, 2.203, 23.785], [9.102, 9.199, 23.786], [2.648, 5.744, 20.106], [1.364, 0.452, 22.02], [6.616, 3.953, 22.02], [1.043, 9.202, 23.832], [6.548, 5.779, 18.487], [10.396, 0.451, 23.412], [7.88, 4.013, 18.191], [2.803, 0.38, 18.158], [2.481, 9.201, 22.306], [5.121, 2.269, 19.938], [9.101, 5.703, 23.787], [2.491, 3.937, 18.159], [9.18, 3.986, 19.726], [1.3, 2.258, 16.349], [5.312, 3.991, 18.25], [8.004, 5.73, 20.208], [8.084, 0.556, 18.041], [3.945, 7.306, 19.751], [6.577, 2.199, 18.443], [9.144, 7.446, 21.828], [3.85, 9.199, 23.778], [9.144, 0.447, 21.829], [1.042, 2.202, 23.833], [1.448, 9.144, 18.605], [5.517, 7.783, 18.579], [1.563, 5.806, 17.679], [6.616, 0.454, 22.02], [3.891, 3.949, 21.822], [1.363, 3.951, 22.017], [5.144, 7.451, 23.407], [10.44, 5.466, 19.269], [7.732, 9.203, 22.313], [2.479, 2.203, 22.305], [8.053, 9.247, 20.07], [6.29, 2.202, 23.833], [8.059, 7.332, 18.163], [0.286, 0.254, 18.174], [7.983, 2.148, 20.172], [5.143, 0.451, 23.406], [10.396, 3.951, 23.411], [1.51, 1.975, 18.278], [2.633, 2.171, 20.129], [1.366, 7.451, 22.019], [6.617, 7.453, 22.022], [3.927, 3.989, 19.694], [5.144, 3.951, 23.406], [6.291, 5.701, 23.834], [0.471, 8.321, 13.783], [6.971, 9.19, 18.144], [2.666, 5.942, 16.033], [7.731, 2.203, 22.312], [3.849, 2.2, 23.776], [3.851, 5.703, 23.777], [1.044, 5.7, 23.832], [10.396, 7.451, 23.411], [5.633, 0.121, 18.748], [9.446, 7.319, 19.579], [3.893, 7.447, 21.82], [5.165, 5.689, 19.994], [10.598, 9.071, 20.044], [9.141, 3.95, 21.829], [7.731, 5.702, 22.314], [6.29, 9.204, 23.833], [4.026, 0.576, 19.757], [2.83, 7.563, 18.087], [2.158, 8.8, 12.81], [1.042, 5.953, 14.199], [9.019, 0.066, 13.414], [6.057, 5.848, 16.575], [7.679, 0.771, 15.349], [10.562, 1.724, 12.903], [6.243, 2.235, 16.543], [7.924, 4.546, 15.686], [8.899, 8.578, 13.418], [10.703, 4.723, 16.354], [4.314, 6.88, 10.403], [4.381, 3.912, 16.018], [6.671, 9.231, 16.252], [0.331, 7.572, 17.939], [1.169, 3.558, 14.095], [4.747, 7.713, 15.935], [9.444, 2.67, 15.106]]}, "run_times": ["melt and quench of 2 cells with the learned potential PET-MAD, 64 runs (161 atoms): 3,834 to 8,552 s each on 4 vCPUs (AMD EPYC).", "r²SCAN relaxation, 128 runs (161 atoms): 103 to 1,333 s each on 16 vCPUs (AMD EPYC, Intel Xeon).", "HSE06 single point, 4 runs (161 atoms): 414 to 574 s each on 16 vCPUs (AMD EPYC)."]}